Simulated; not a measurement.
{"formula": "LiGaO2", "space_group": "Pna2_1", "property": "the electronic and static permittivities, Born charges and optical vibrations at Γ", "method": {"name": "the dielectric response, starting from the crystal as relaxed in r²SCAN+D3", "program": "our DFT code", "run_in": "r²SCAN+D3", "as_run": ["Our DFT code calculated the response to a field and the vibrations at Γ by perturbation theory in r²SCAN+D3, for the relaxed crystal."], "by_quantity": ["birefringence: r²SCAN+D3, of the electrons alone, at long wavelengths; in size", "refractive index: r²SCAN+D3, of the electrons alone, at long wavelengths"], "in_general": "Perturbation theory gives the electronic permittivity and, except in most magnets, the Born charges. Where it can't take the ground state's functional, another stands in. Harmonic vibrations give the ions' part. Against measurements, r²SCAN's electronic permittivity was typically 5% off (HSE06's 2%), at worst 31% high or 66% low, and the top frequency 3%. Across 120 crystals, r²SCAN's static permittivity was typically 4% off below 20, and 21% above. Our DFT code gives the electrons' response and force constants. A repeat uses VASP. Our own scripts take slopes where runs give only forces or Berry phases, impose symmetry and sum rules, find the modes, and apply Gonze and Lee's formulas."}, "notes": ["Our DFT code calculated the response to a field and the vibrations at Γ by perturbation theory in r²SCAN+D3, for the relaxed crystal."], "values": {"electronic_permittivity": 3.11, "static_permittivity": 6.5, "refractive_index": 1.764, "birefringence": 0.031, "lowest_optical_vibration_at_Γ_in_cm⁻¹": 126, "highest_vibration_at_Γ_without_the_longitudinal_shift_in_cm⁻¹": 721, "highest_vibration_at_Γ_with_the_longitudinal_shift_in_cm⁻¹": 784}, "structure": {"cell": {"a": 5.374, "b": 6.317, "c": 4.98}, "sites": [["Li", "4a", 0.0819, 0.1243, 0], ["Ga", "4a", 0.0836, 0.6261, -0.0041], ["O", "4a", 0.0709, 0.6141, 0.6245], ["O", "4a", 0.0899, 0.1365, 0.6062]], "relaxed_in": "r²SCAN+D3", "starting_structure": "a measured one from the Crystallography Open Database"}, "notes_on_the_results": {"notes": ["Electronic permittivity ε∞, with the ions held: 3.15 along a, 3.04 along b and 3.15 along c, with a mean of 3.11. Well below the gap and above the vibrations, the mean gives a refractive index of 1.764, and the birefringence is 0.031.", "Born charges in e, as means over directions: Li +1.01, Ga +2.67, O1 −1.84 (principal values −2.41, −1.68 and −1.44), O2 −1.85 (principal values −2.39, −1.68 and −1.46). For a shift and a field along c they are +1.03, +2.74, −2.22 and −1.54.", "Static permittivity, with the ions free and the cell held: 6.54 along a, 6.01 along b and 7.01 along c, with a mean of 6.52. Of the 3.41 that the ions add to the mean, 0.58 comes from the vibration at 532 cm⁻¹ (kinetic energy 74% O and 17% Ga), 0.38 from that at 441 cm⁻¹ (68% Li and 30% O) and 0.34 from that at 509 cm⁻¹ (77% O, 12% Ga and 10% Li). The lowest vibration that adds 0.1 or more is at 302 cm⁻¹ (68% O and 22% Ga), and adds 0.18. The polar vibrations' mean frequency, weighted by what each adds and taken over inverse squares, is 442 cm⁻¹. That leaves out those under 302 cm⁻¹, which together add only 0.08.", "Optical vibrations at Γ, without the longitudinal shift, run from 126 to 721 cm⁻¹, and number 45. The lowest one's kinetic energy is 81% Ga and 18% O, and the highest one's 91% O. With the field that a long polar wave brings, the highest frequency in any direction is 784 cm⁻¹, and that vibration's kinetic energy is 78% O and 15% Ga."]}, "run_times": {"this_calculation": ["Our DFT code, r²SCAN+D3 DFPT Γ-point phonons, permittivity and Born charges with their ground state (16 atoms, 72 k-points, 288-point k-mesh for the field's response in a reduced basis): 7.3 min on 16 vCPUs (Intel Xeon)."]}}